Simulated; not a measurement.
{"formula": "Pd6In2P", "space_group": "P-62m", "property": "orbital make-up of the electronic states", "method": {"name": "r²SCAN, with Löwdin's projections of the states", "program": "our DFT code", "known_error": "In our tests on 61 crystals, our DFT code and VASP agreed within 0.05 eV on a centre and 1 point on a share nine times in ten, but another choice of orbitals often changes a share by 10 to 60% of itself, and typically moves a centre by 0.1 eV, or by 0.3 for an early metal's d and 0.7 for a metal's p."}, "notes": ["Our DFT code projects the states on free atoms' orbitals, made orthogonal by Löwdin's method, and our own script averages over energy, so counts and shares are approximate.", "A shell's centre is the mean energy of the middle 80% of its filled states, over all its element's atoms, and its marks are the means around their 10% and 90% points. Its count includes its share of the bonds, so a formally empty shell has one too.", "Energies are from the Fermi level, and states are counted down to −12 eV, or −17 for In 5s, In 5p and P 3p. A shell may have gaps between its marks, so its centre is a mean and needn't be a level. Weight in a distant band can pull a mark far out, and the centre too.", "Densities of states are of both spins, and are converged to about 5%, except beside narrow peaks and in dips. Those at the Fermi level are averaged over about 0.1 eV, so beside a steep edge they take in its tail.", "The rest of the states lies in shells that aren't named, such as most elements' outer s, or in no orbital, as between the atoms. Most metals' empty p shells aren't projected on, so their neighbours' counts and shares take in part of that weight.", "These states are calculated without spin–orbit coupling, which would split In 5p."], "structure": {"cell": {"a": 7.025, "c": 3.369}, "sites": [["Pd", "3f", 0.2407, 0, 0], ["Pd", "3g", 0.6147, 0, 0.5], ["In", "2c", "1/3", "2/3", 0], ["P", "1b", 0, 0, 0.5]], "relaxed_in": "r²SCAN", "starting_structure": "a calculated one from the Alexandria database"}, "values": {"filled_shells": {"Pd 4d": {"electrons_per_atom": 9.3, "centre_eV": -2.93, "lower_mark_eV": -5.0, "upper_mark_eV": -1.4}, "In 5s": {"electrons_per_atom": 1.1, "centre_eV": -6.17, "lower_mark_eV": -8.0, "upper_mark_eV": -1.6}, "In 5p": {"electrons_per_atom": 2.0, "centre_eV": -3.27, "lower_mark_eV": -6.2, "upper_mark_eV": -0.6}, "P 3p": {"electrons_per_atom": 3.4, "centre_eV": -5.38, "lower_mark_eV": -7.1, "upper_mark_eV": -0.9}}, "states_at_the_fermi_level_per_eV_per_atom": 0.33, "mean_states_per_eV_per_atom_in_ranges_from_the_fermi_level": {"−1.5 to 0 eV": 0.65, "−0.3 to 0 eV": 0.36, "0 to 0.3 eV": 0.26, "0 to 1.5 eV": 0.22}, "shares_at_the_fermi_level_percent": {"Pd 4d": 44, "In 5p": 22, "P 3p": 15, "In 5s": 6, "the rest": 13}, "states_at_the_fermi_level_per_eV_per_atom_of_its_element": {"Pd 4d": 0.22, "In 5s": 0.095, "In 5p": 0.32, "P 3p": 0.43}}, "ground_state": {"method": "r²SCAN", "program": "our DFT code", "energy_above_hull_meV_per_atom": 47, "magnetic_order": "none"}, "notes_on_the_results": {"notes": ["Within 1.5 eV of the Fermi level the density of states, per eV and atom and averaged over about 0.1 eV, is highest (1.53) at −1.45 eV. Within 1.5 eV of the Fermi level it is lowest (0.14) at +0.85 eV."]}, "run_times": {"this_property": ["Our DFT code, r²SCAN single point with density of states (9 atoms, 396 k-points, 2,299-point k-mesh for the density of states): 48 s on 16 vCPUs (Intel Xeon)."]}}